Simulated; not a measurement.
{"formula": "Ga3AlN4", "space_group": "P-43m", "property": "self-trapping of a carrier as a small polaron", "of": {"carrier": "electron"}, "method": {"name": "r²SCAN supercell at one k-point, searched from several distortions in PBEsol, with the carrier's self-interaction avoided by taking its energy from an orbital of the distorted, neutral cell and its forces from a run with a twentieth of it", "program": "VASP 6.6.1, with our DFT code for the permittivities", "known_error": "In 34 cases in oxides and halides, of which only three were free holes, it agreed with measurement on whether a carrier traps itself."}, "notes": ["A starting distortion around a single atom was calculated for Ga, and for no other element.", "The remaining notes are on the crystal's structure and ground state.", "The gap in r²SCAN is typically 20 to 30% too narrow, by our tests."], "values": {"trapping_energy_eV": 0.0}, "structure": {"cell": {"a": 4.466}, "sites": [["Ga", "3c", 0, 0.5, 0.5], ["Al", "1a", 0, 0, 0], ["N", "4e", 0.2447, 0.2447, 0.2447]], "relaxed_in": "r²SCAN", "starting_structure": "a calculated one from the Open Quantum Materials Database"}, "ground_state": {"method": "r²SCAN", "program": "our DFT code", "energy_above_hull_meV_per_atom": 12, "magnetic_order": "none"}, "notes_on_the_results": {"notes": ["The supercell has 72 atoms, and its images lie 10.0 Å apart. In that cell, at one mean-value k-point, away from Γ, VASP relaxed two starting distortions with PBEsol, in which none bound the electron, and then the likeliest of them with r²SCAN. In r²SCAN, at that k-point, the undistorted cell's lowest empty orbital is 65% on N and 33% on Ga, counting only what lies within spheres about the atoms, which would miss much of it if it is s-like.", "No self-trapped electron was found. From the likeliest starting structure it spread too far to count as localised in both functionals, even when the forces that it exerts on the atoms were artificially increased. So the trapping energy is given as 0. A large polaron, wider than the cell, isn't ruled out.", "The remaining notes are on the crystal's structure and ground state.", "Another structure of this formula, one from the Materials Project in space group Pm, lies 8 meV per atom below the crystal."]}, "run_times": {"this_property": ["Our DFT code, r²SCAN single point (8 atoms, 5×5×5 k-mesh): 5 s on 4 vCPUs (AMD EPYC).", "Our DFT code, r²SCAN DFPT Γ-point phonons, permittivity and Born charges with their ground state (8 atoms, 256 k-points, further k-points of its own for the field's response): 11 s on 16 vCPUs (AMD EPYC).", "pydefect, finite-size charge corrections: 2 s on 4 vCPUs (AMD EPYC)."]}}